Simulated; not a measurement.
{"formula": "Co3PtAl4", "space_group": "P4/mmm", "property": "magnetic ordering temperature, exchange couplings and magnons", "method": {"name": "r²SCAN linear response, with a classical Monte Carlo", "program": "The DFT code and UppASD 6.0.2"}, "notes": ["The spins are turned slightly, with all the electrons free to relax, and the energy is mapped on E = −Σ J e·e over pairs of unit vectors, so a positive J favours parallel spins.", "The Curie–Weiss temperature is much rougher than an ordering temperature, and can have the wrong sign where couplings compete.", "A coupling's neighbours are the number of such pairs that an atom of its first site has, on average.", "An element's sites are numbered as they come in the structure.", "The values leave out spin–orbit coupling.", "The remaining notes are on the crystal's structure and ground state.", "r²SCAN puts the magnetic metals Cr, Fe and Co too low in energy beside many of their compounds, so one that has been made can seem unstable, most of all where that element is among its competing phases.", "r²SCAN can give a metal moments that are too large, or that the real one lacks, and can choose the wrong order."], "caution": "Some of these results are doubtful; see the notes after them.", "values": {"neel_temperature_K": 235, "mean_field_temperature_K": 333, "curie_weiss_temperature_K": 77, "model_keeps_the_order": true, "magnon_bandwidth_meV": 452, "fastest_magnon_speed_km_per_s": 95, "slowest_magnon_speed_km_per_s": 48, "mean_spins_with_what_they_induce_μB": {"Co1": 0.56, "Co2": 0.7}, "chief_couplings": [{"pair": "Co1–Co2", "distance_Å": 2.85, "neighbours": 2, "spins": "parallel", "J_meV": 11.9}, {"pair": "Co1–Co2", "distance_Å": 4.05, "neighbours": 4, "spins": "opposed", "J_meV": -7.6}, {"pair": "Co1–Co2", "distance_Å": 4.05, "neighbours": 4, "spins": "parallel", "J_meV": -5.5}, {"pair": "Co1–Co1", "distance_Å": 2.89, "neighbours": 2, "spins": "parallel", "J_meV": 5.9}, {"pair": "Co1–Co1", "distance_Å": 2.89, "neighbours": 2, "spins": "opposed", "J_meV": 2.0}, {"pair": "Co1–Co1", "distance_Å": 4.09, "neighbours": 4, "spins": "opposed", "J_meV": -8.2}, {"pair": "Co2–Co2", "distance_Å": 2.89, "neighbours": 4, "spins": "half opposed", "J_meV": 10.8}, {"pair": "Co2–Co2", "distance_Å": 4.09, "neighbours": 4, "spins": "opposed", "J_meV": -9.4}, {"pair": "Co2–Co2", "distance_Å": 5.69, "neighbours": 1, "spins": "parallel", "J_meV": 8.9}, {"pair": "Co2–Co2", "distance_Å": 5.78, "neighbours": 2, "spins": "parallel", "J_meV": 6.0}, {"pair": "Co2–Co2", "distance_Å": 5.78, "neighbours": 2, "spins": "parallel", "J_meV": 4.4}, {"pair": "Co2–Co2", "distance_Å": 6.03, "neighbours": 1, "spins": "parallel", "J_meV": 18.5}]}, "structure": {"cell": {"a": 2.889, "c": 11.72}, "sites": [["Pt", "1a", 0, 0, 0], ["Co", "1b", 0, 0, 0.5], ["Co", "2g", 0, 0, 0.2572], ["Al", "2h", 0.5, 0.5, 0.1429], ["Al", "2h", 0.5, 0.5, 0.3806]], "relaxed_in": "r²SCAN", "starting_structure": "a guess, made by putting other elements into a known structure and scaling its cell"}, "ground_state": {"method": "r²SCAN", "program": "dft", "energy_above_hull_meV_per_atom": 33, "magnetic_order": "antiferromagnetic"}, "notes_on_the_results": {"notes": ["The state that began with all its spins parallel has moments of quite other sizes and reversed spins on Co2, and lies 53 meV per spin above this order in r²SCAN, which is far more than spins in those directions do in the model. So its spins don't follow the model, and none of these values can be relied on.", "In this calculation it is a metal.", "All of one atom's couplings add up to: Co1 +89.3, Co2 +96.2 meV. In such a sum each counts as positive where it favours this order. The model fades them out between 12 and 24 Å, and each sum is of the faded ones, though the chief couplings are given whole. Pairs that the crystal's symmetry relates have different couplings in this order, which no Heisenberg model on a rigid lattice would give. One cause may be that the order strains the cell, so that the pairs' lengths differ from those listed by up to 0.12 Å. The couplings are therefore averaged for all but the magnons, and then add up to: Co1 +70.8, Co2 +90.5 meV. In the model, parallel spins lie 35 meV per spin above this order, with the structure held.", "In the model this order is stable against every small turn, so no spiral, canting or other order lies lower.", "Moments this small change their size as they turn, which the model leaves out, so the temperatures may be wrong by a factor of two or more. Couplings that oppose this order cancel 45% of those that favour it. The Monte Carlo's figure is sensitive to errors in that share.", "The magnons are from linear spin-wave theory without anisotropy. The higher magnons would be broadened by the electrons' spin flips. The model holds these small moments at a fixed size, so its magnons may be far off.", "The response is on a k-mesh of 576 points, with a smearing of 0.1 eV.", "A metal's distant couplings converge slowly. In our test on 142 metals of up to 16 atoms, by the force theorem, a k-mesh 1.5 times as fine, with the couplings faded out by 36 Å, changed the mean-field temperature by a median 1%. It changed those stiffnesses and magnon speeds that we would give as values by a median 3%, and one in ten by over 14%, and it reversed the order's stability against small turns in 9 of the metals.", "The remaining notes are on the crystal's structure and ground state.", "In its magnetic order, a distortion strains the crystal by up to 2.1%, which is averaged out in the structure that is given."]}, "run_times": {"this_property": ["r²SCAN single point (16 atoms, 80 k-points, spin-polarised, light settings): 12 s on 4 vCPUs (Intel Xeon).", "r²SCAN single point with exchange couplings (16 atoms, 576 k-points, spin-polarised): 30 min on 16 vCPUs (Intel Xeon).", "UppASD, classical Heisenberg Monte Carlo temperature scan with the model's ground state and spin waves (6 spins and 5,308 couplings per cell, supercells of some thousands of spins): 6.1 min on 4 vCPUs (AMD EPYC).", "Together these used 8.4 vCPU-hours."]}}